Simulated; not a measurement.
{"formula": "CsK2HgCl5", "space_group": "Immm", "property": "band gap", "method": {"name": "HSE06, without phonons or spin–orbit coupling, but for the values that name the coupling", "program": "dft", "known_error": "In our tests on 150 semiconductors to which it gave 1 to 4 eV, HSE06 missed the measured gap by 0.3 eV on average, and was up to about 1 eV too narrow in ionic ones."}, "notes": ["The change that spin–orbit coupling makes to the gap is from HSE06 made self-consistent with it.", "Coordinates of k are in the reciprocal axes of the conventional cell."], "structure": {"cell": {"a": 5.122, "b": 7.439, "c": 14.842}, "sites": [["Cs", "2a", 0, 0, 0], ["K", "4j", 0.5, 0, 0.295], ["Hg", "2c", 0.5, 0.5, 0], ["Cl", "2d", 0.5, 0, 0.5], ["Cl", "8l", 0, 0.2457, 0.3673]], "relaxed_in": "r²SCAN+rVV10", "starting_structure": "a calculated one from the Alexandria database"}, "values": {"band_gap_eV": 3.21, "gap_type": "indirect", "valence_top_at": "zone-boundary point k = (0.5, 0.5, 0)", "conduction_bottom_at": "Γ", "least_direct_gap_eV": 3.57, "least_direct_gap_at": "Γ", "band_gap_with_spin_orbit_eV": 3.16, "least_direct_gap_with_spin_orbit_eV": 3.55}, "ground_state": {"method": "r²SCAN+rVV10", "program": "dft", "energy_above_hull_meV_per_atom": 26, "band_gap_eV": 2.43, "band_gap_with_spin_orbit_eV": 2.38, "magnetic_order": "none"}, "run_times": {"this_property": ["HSE06 single point with band energies (9 atoms, 45 k-points, bands at 5 k-points): 27 s on 16 vCPUs (Intel Xeon).", "HSE06 single point (9 atoms, 16 k-points): 10 s on 16 vCPUs (Intel Xeon).", "HSE06+SOC single point (9 atoms, 16 k-points): 48 s on 16 vCPUs (Intel Xeon).", "Together these used 23 vCPU-minutes."]}}